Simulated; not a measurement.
{"formula": "Cu2MnTi3S8", "space_group": "R-3m", "property": "Bader charges", "method": {"name": "r²SCAN, with Bader's analysis of the density", "program": "our DFT code", "known_error": "In our tests on over 100 crystals, our DFT code's and VASP's mean charges of an element differed by 0.01 e in the median, and by about 0.3 e at most, in perchlorates, where our DFT code's match a calculation with all the electrons."}, "notes": ["A Bader charge is not an oxidation state: in a salt it's usually smaller, and in an alloy it also counts how the atoms share the space.", "Our own script averages the atoms' charges, and gives any maximum of the density on a bond between two like atoms of a non-metal or metalloid to those atoms.", "Electrons between the atoms, as in an electride, count as an atom's unless the density has a maximum there.", "The remaining notes are on the crystal's structure and ground state.", "Without a U, r²SCAN can turn an insulating sulfide or selenide with moments into a metal, as r²SCAN did GaV₄S₈ in our tests, though most such metals had no gap in HSE06 either.", "r²SCAN can give a metal moments that are too large, or that the real one lacks, and can choose the wrong order."], "values": {"mean_charges_e": {"Cu": 0.63, "Mn": 1.32, "Ti": 1.83, "S": -1.01}, "mean_basin_volumes_Å3": {"Cu": 13.4, "Mn": 10.3, "Ti": 9.0, "S": 23.3}}, "structure": {"cell": {"a": 7.029, "c": 17.559}, "sites": [["Cu", "6c", 0, 0, 0.3758], ["Mn", "3a", 0, 0, 0], ["Ti", "9d", 0.5, 0, 0.5], ["S", "6c", 0, 0, 0.2462], ["S", "18h", 0.1599, 0.8401, 0.087]], "relaxed_in": "r²SCAN", "starting_structure": "a calculated one from the Materials Project"}, "ground_state": {"method": "r²SCAN", "program": "our DFT code", "energy_above_hull_meV_per_atom": 0, "magnetic_order": "ferromagnetic"}, "run_times": {"this_property": ["Our DFT code, r²SCAN single point with Bader charges (14 atoms, 8×8×8 k-mesh, spin-polarised): 48 s on 16 vCPUs (AMD EPYC)."]}}